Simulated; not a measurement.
{"formula": "CrVO3", "space_group": "P1", "property": "band gap", "method": {"name": "HSE06, without phonons or spin–orbit coupling", "program": "dft", "known_error": "In our tests on 44 magnetic insulators of 3d metals, HSE06 missed the measured gap, mostly an edge of absorption, by 0.7 eV on average, and was usually too wide."}, "notes": ["Whether the gap is direct is judged in the zone of the magnetic cell, which is twice as large as the crystal's primitive cell and folds its bands.", "Excitations within a partly filled d shell can absorb light far below this gap.", "The remaining notes are on the crystal's structure and ground state.", "r²SCAN+U can choose the wrong magnetic order, or give one to a crystal that really has none."], "structure": {"cell": {"a": 4.986, "b": 5.442, "c": 8.65, "alpha": 105.16, "beta": 90.11, "gamma": 117.6}, "sites": [["Cr", "1a", 0, 0, 0], ["Cr", "1a", 0.0406, 0.0845, 0.3441], ["Cr", "1a", 0.5403, 0.0845, 0.8477], ["Cr", "1a", 0.7475, 0.4951, 0.2466], ["V", "1a", 0.2445, 0.4906, 0.7494], ["V", "1a", 0.2978, 0.5914, 0.0976], ["V", "1a", 0.4963, 0.9924, 0.4993], ["V", "1a", 0.7939, 0.5908, 0.5982], ["O", "1a", 0.0502, 0.793, 0.4468], ["O", "1a", 0.0454, 0.7942, 0.1452], ["O", "1a", 0.0899, 0.7945, 0.7985], ["O", "1a", 0.4517, 0.287, 0.0466], ["O", "1a", 0.4885, 0.2924, 0.7045], ["O", "1a", 0.4937, 0.2909, 0.3939], ["O", "1a", 0.5525, 0.7961, 0.6454], ["O", "1a", 0.5499, 0.7959, 0.9518], ["O", "1a", 0.5915, 0.7857, 0.2958], ["O", "1a", 0.949, 0.2911, 0.5455], ["O", "1a", 0.9893, 0.2897, 0.8954], ["O", "1a", 0.9919, 0.2904, 0.2]], "relaxed_in": "r²SCAN+U (U = 1 eV on Cr and 1 eV on V)", "starting_structure": "a calculated one from the Materials Project"}, "values": {"band_gap_eV": 2.52, "gap_type": "direct", "least_direct_gap_eV": 2.52, "sizes_of_the_largest_moments_within_atomic_spheres_μB": {"Cr": 2.44, "V": 1.52}}, "ground_state": {"method": "r²SCAN+U", "program": "dft", "energy_above_hull_meV_per_atom": 7, "band_gap_eV": 1.08, "magnetic_order": "antiferromagnetic"}, "run_times": {"this_property": ["HSE06 single point with band energies (40 atoms, 24 k-points, bands at 6 k-points, spin-polarised): 5.9 min on 32 vCPUs (Intel Xeon)."]}}